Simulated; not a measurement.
{"material": "amorphous SiO₂/largely crystalline HfO₂ with an oxide layer of 75% Mo and 25% Sc", "family": "dipole layers between amorphous silica and largely crystalline hafnia", "design": {"dopant": "Sc", "codopant": "Mo", "share": 75}, "added_cations_1e14_per_cm2": {"Mo": 5.44, "Sc": 1.81}, "method": "Learned potentials made this structure. NEP89 quenched the two films, and PET-MAD relaxed them, and then, with every mass set to 25 u, melted the middle of the stack at 5000 K, held it at 3200 K for 4.5 ps, cooled it to 1400 K in 9 ps and then to 100 K, and relaxed it. r²SCAN at 500 eV (PAW, Γ point, dipole correction) then relaxed it for up to 12 steps, towards 0.12 eV/Å. Atoms tagged 0 stayed where the potentials put them, and those tagged 2 moved as one body. The undoped stacks' and crystalline oxides' values were calculated beforehand in the DFT code, with the same PAW files. A threshold shift is the vacuum step of a blank, which is the same stack with a layer of HfO₂, less this stack's.", "check_against_measurements": "This method missed its check: for six elements, differences between mean shifts were 0.32 V off, where 0.25 was allowed and predicting no change gives 0.44. That supports a large change's direction, and not its size. The other quantities are unchecked. No measured shift was compared for Mo. Measured with Sc alone, in other stacks: −0.05 V for a whole film of its oxide, with fixed charge taken out (Adachi et al., ECS Transactions 11(4), 157, 2007).", "limits": "There is no silicon channel, gate metal or fixed charge, and the layer was put at the interface by hand. The potentials have no explicit long-range electrostatics. PET-MAD's energies favour large dipoles more than r²SCAN's do, so it probably exaggerates differences between layers. The slab's free faces can set its gap. The melt's height is fixed by an assumed volume for each oxide, which the added thickness mostly repeats.", "note": "This is one small glass. Its step scatters from glass to glass by 0.6 to 1.2 V, depending on the layer, so only the mean of many is a prediction. A state's shares are as the DFT code divides it among the atoms, and another division would give other shares.", "zero_of_the_shifts": "The blank only adds HfO₂ to HfO₂, which should shift nothing, yet its vacuum step lies 0.26 ± 0.05 V from that of the stack with no layer, for an unknown cause. So the zero of these shifts is unsure by about that much, and those from the blank were mostly more negative than the measured ones. This layer's mean shift is negative from the blank and positive from the stack with no layer, so the calculation doesn't show which way it moves a threshold.", "threshold_shift_of_all_cells_V": {"mean": -0.142, "standard_error": 0.07, "cells": 127, "mean_from_the_stack_with_no_layer": 0.121}, "r2SCAN": {"vacuum_step_hafnia_less_silica_eV": -0.962, "slab_gap_eV": 2.812, "highest_filled_state_shares": {"Si": 0.01, "O": 0.96, "Hf": 0.01, "Sc": 0.01, "Mo": 0.01}, "lowest_empty_state_shares": {"Si": 0.0, "O": 0.37, "Hf": 0.02, "Sc": 0.0, "Mo": 0.61}, "threshold_shift_V": -0.833, "largest_force_left_eV_per_angstrom": 0.064, "dopants": {"Mo": {"effective_coordination_number": 3.71, "oxygen_bond_angstrom": 1.779, "share_of_its_oxygens_on_Si": 0.08, "share_of_its_oxygens_on_Hf": 0.42}, "Sc": {"effective_coordination_number": 3.94, "oxygen_bond_angstrom": 1.989, "share_of_its_oxygens_on_Si": 0.62, "share_of_its_oxygens_on_Hf": 0.0}}, "Si_O_Si_bridges": 44, "oxygens_on_one_Si": 7, "O_O_bonds": 0}, "structure_from_the_learned_potentials": {"cell_angstrom": [10.5, 10.5, 30.0], "elements": "Si O O Si O O Si O O O O O O O O O O O Si Si O Si O O O O Si Si O O Si O O Si Si O Si O Si Si O O O O Si Si O O O O O O O Si Si O O O Si Si Si O O Si O O O Si O O O Si O O O O Hf O O O O Hf O O O O Hf O O O O O O Hf O Hf O O Hf O O O O Hf Hf Hf Hf Hf O Hf Hf Hf Hf O Hf Hf Hf O Hf O O O O Hf O Hf O O O O O O O O O O Hf O O Hf O Hf O O O O O O O O Sc O Mo O O Mo O Mo O O O O O Mo O O O Mo O O O Mo Sc", "tags": "00100110100011011001000010011011101100100111100001101101110010010111010111121121111211222212122221221222112121112122112211122111221212221122211211111111111111111111111111111", "positions_angstrom": [[9.808, 4.388, 5.939], [6.827, 3.411, 7.733], [9.21, 7.12, 12.239], [0.954, 9.727, 6.386], [6.502, 7.398, 5.39], [4.805, 6.822, 9.895], [2.936, 4.42, 8.866], [2.878, 5.903, 8.295], [8.464, 7.625, 9.731], [0.759, 0.532, 5.401], [5.803, 4.938, 5.942], [9.678, 7.114, 7.394], [4.787, 5.546, 12.39], [2.363, 1.948, 13.586], [9.866, 4.404, 7.554], [2.816, 8.226, 9.097], [6.206, 0.119, 11.672], [4.779, 7.23, 7.227], [6.358, 0.833, 6.374], [7.873, 7.014, 13.245], [8.28, 4.0, 5.545], [10.03, 7.358, 5.831], [0.396, 3.266, 5.446], [7.738, 0.859, 7.273], [5.942, 4.577, 10.146], [0.888, 8.255, 5.705], [6.811, 3.658, 6.136], [9.308, 8.209, 11.017], [2.502, 9.712, 11.154], [4.859, 0.7, 7.09], [0.113, 4.17, 8.962], [2.111, 7.015, 11.393], [6.791, 8.053, 12.498], [3.263, 0.778, 7.525], [5.828, 3.382, 9.038], [3.131, 4.802, 10.518], [3.914, 7.117, 8.57], [10.159, 9.804, 7.408], [7.224, 9.644, 12.455], [6.037, 6.415, 6.586], [4.265, 3.652, 8.552], [9.748, 1.869, 12.13], [3.901, 1.436, 11.437], [1.609, 3.591, 8.63], [4.795, 5.504, 10.835], [0.844, 1.93, 6.251], [7.196, 6.24, 7.744], [6.655, 10.052, 5.393], [10.175, 5.834, 5.264], [1.246, 1.477, 10.666], [0.54, 5.462, 9.905], [2.39, 1.992, 6.814], [0.3, 8.511, 10.418], [2.697, 0.734, 10.628], [7.415, 8.677, 5.788], [8.646, 9.572, 11.628], [9.809, 3.151, 9.884], [3.208, 0.82, 9.104], [9.21, 0.554, 7.92], [8.287, 7.394, 8.162], [10.091, 1.689, 10.576], [6.299, 2.237, 5.53], [8.869, 8.301, 5.143], [1.924, 8.366, 10.481], [10.222, 1.77, 7.451], [5.972, 2.007, 9.861], [7.413, 5.503, 13.456], [5.539, 1.577, 11.411], [7.6, 8.695, 7.43], [9.304, 0.653, 9.553], [2.43, 9.941, 7.054], [1.608, 5.501, 11.161], [6.197, 5.488, 21.159], [6.327, 0.207, 21.097], [8.016, 5.531, 19.365], [6.285, 9.015, 24.846], [6.323, 4.194, 19.495], [4.808, 8.024, 18.776], [2.787, 9.018, 24.848], [8.119, 0.292, 19.222], [2.884, 8.016, 20.8], [9.758, 9.531, 19.547], [2.797, 2.709, 20.936], [4.531, 6.613, 22.843], [1.008, 3.126, 19.204], [2.454, 1.738, 16.463], [4.53, 2.615, 24.419], [9.783, 6.576, 24.804], [1.033, 9.337, 23.034], [2.783, 3.763, 24.857], [5.24, 8.653, 14.963], [6.281, 1.322, 24.79], [2.276, 4.214, 17.355], [2.784, 10.452, 23.314], [1.026, 1.367, 22.834], [6.285, 10.453, 23.317], [4.529, 1.362, 22.834], [1.076, 0.276, 19.229], [9.785, 10.457, 23.32], [9.785, 9.02, 24.852], [9.87, 5.488, 21.19], [4.534, 9.335, 23.028], [8.034, 1.366, 22.838], [4.535, 7.869, 24.424], [1.023, 1.662, 20.736], [8.004, 1.634, 20.725], [1.031, 2.615, 24.424], [2.861, 4.115, 19.444], [6.278, 3.764, 24.847], [1.032, 6.874, 20.754], [8.046, 6.956, 20.736], [9.646, 4.23, 19.524], [8.036, 7.869, 24.425], [9.821, 8.048, 21.004], [6.282, 5.203, 23.323], [2.782, 5.204, 23.33], [4.602, 6.927, 20.713], [5.959, 2.696, 12.468], [1.034, 7.871, 24.429], [9.781, 1.324, 24.795], [7.336, 10.14, 14.028], [2.78, 0.21, 21.153], [6.278, 8.068, 20.847], [9.783, 5.206, 23.331], [8.037, 6.615, 22.842], [2.82, 9.55, 19.429], [9.816, 0.245, 21.189], [6.265, 2.734, 21.0], [8.034, 4.089, 23.037], [8.038, 9.338, 23.032], [2.642, 5.436, 21.075], [2.784, 6.576, 24.8], [4.611, 0.761, 14.839], [2.779, 1.322, 24.785], [1.033, 4.09, 23.042], [6.287, 6.573, 24.795], [6.419, 9.514, 19.263], [4.57, 0.12, 19.242], [4.529, 4.086, 23.032], [8.032, 2.617, 24.424], [9.781, 3.766, 24.856], [4.574, 1.574, 20.705], [4.547, 3.026, 19.183], [1.029, 6.618, 22.846], [0.666, 5.837, 18.975], [9.76, 2.759, 20.965], [2.564, 9.66, 17.333], [10.296, 9.208, 17.311], [6.588, 7.355, 16.772], [7.979, 3.042, 19.184], [5.836, 4.326, 13.512], [1.034, 8.254, 19.169], [0.846, 3.27, 16.826], [8.138, 8.301, 19.169], [0.663, 3.484, 15.091], [0.322, 7.189, 17.528], [1.422, 6.91, 16.29], [6.794, 8.985, 15.461], [9.327, 6.646, 17.003], [4.451, 3.542, 14.896], [8.078, 7.751, 14.71], [6.714, 9.824, 17.051], [4.401, 5.596, 19.197], [1.092, 10.456, 16.698], [1.181, 4.564, 12.339], [1.095, 10.219, 15.041], [9.916, 4.097, 17.401], [5.242, 6.444, 17.445], [0.075, 1.511, 17.018], [4.062, 6.368, 16.262], [6.043, 4.818, 17.515], [3.517, 2.028, 14.957], [0.645, 2.866, 13.125]]}, "structure_after_r2SCAN": {"cell_angstrom": [10.5, 10.5, 30.0], "elements": "Si O O Si O O Si O O O O O O O O O O O Si Si O Si O O O O Si Si O O Si O O Si Si O Si O Si Si O O O O Si Si O O O O O O O Si Si O O O Si Si Si O O Si O O O Si O O O Si O O O O Hf O O O O Hf O O O O Hf O O O O O O Hf O Hf O O Hf O O O O Hf Hf Hf Hf Hf O Hf Hf Hf Hf O Hf Hf Hf O Hf O O O O Hf O Hf O O O O O O O O O O Hf O O Hf O Hf O O O O O O O O Sc O Mo O O Mo O Mo O O O O O Mo O O O Mo O O O Mo Sc", "tags": "00100110100011011001000010011011101100100111100001101101110010010111010111121121111211222212122221221222112121112122112211122111221212221122211211111111111111111111111111111", "positions_angstrom": [[9.808, 4.388, 5.939], [6.827, 3.411, 7.733], [9.282, 7.025, 12.151], [0.954, 9.727, 6.386], [6.502, 7.398, 5.39], [4.802, 6.774, 9.891], [2.936, 4.42, 8.867], [2.878, 5.903, 8.295], [8.464, 7.613, 9.721], [0.759, 0.532, 5.401], [5.803, 4.938, 5.942], [9.678, 7.114, 7.394], [4.795, 5.453, 12.394], [2.376, 1.771, 13.418], [9.866, 4.404, 7.554], [2.849, 8.24, 9.107], [6.247, 0.019, 11.563], [4.779, 7.23, 7.227], [6.358, 0.833, 6.374], [7.931, 6.897, 13.124], [8.28, 4.0, 5.545], [10.03, 7.358, 5.831], [0.396, 3.266, 5.446], [7.738, 0.859, 7.273], [5.95, 4.532, 10.155], [0.888, 8.255, 5.705], [6.811, 3.658, 6.136], [9.356, 8.164, 10.982], [2.473, 9.725, 11.159], [4.859, 0.7, 7.09], [0.12, 4.175, 8.959], [2.128, 7.01, 11.387], [6.856, 7.95, 12.382], [3.263, 0.778, 7.525], [5.827, 3.362, 9.03], [3.13, 4.789, 10.514], [3.914, 7.117, 8.57], [10.159, 9.804, 7.408], [7.253, 9.553, 12.382], [6.037, 6.415, 6.586], [4.265, 3.652, 8.552], [9.677, 1.836, 12.097], [3.962, 1.394, 11.392], [1.61, 3.592, 8.623], [4.8, 5.461, 10.839], [0.844, 1.93, 6.251], [7.196, 6.24, 7.744], [6.655, 10.052, 5.393], [10.175, 5.834, 5.264], [1.251, 1.53, 10.728], [0.55, 5.465, 9.901], [2.39, 1.992, 6.814], [0.325, 8.482, 10.354], [2.695, 0.745, 10.642], [7.415, 8.677, 5.788], [8.708, 9.515, 11.619], [9.815, 3.147, 9.868], [3.152, 0.825, 9.099], [9.21, 0.554, 7.92], [8.287, 7.394, 8.162], [10.073, 1.686, 10.561], [6.299, 2.237, 5.53], [8.869, 8.301, 5.143], [1.941, 8.363, 10.48], [10.222, 1.77, 7.451], [5.984, 1.954, 9.79], [7.442, 5.397, 13.316], [5.598, 1.494, 11.339], [7.6, 8.695, 7.43], [9.312, 0.638, 9.547], [2.43, 9.941, 7.054], [1.615, 5.498, 11.161], [6.272, 5.149, 20.947], [6.417, -0.122, 20.901], [8.101, 5.2, 19.173], [6.372, 8.686, 24.64], [6.416, 3.852, 19.288], [4.913, 7.668, 18.574], [2.874, 8.689, 24.642], [8.207, -0.041, 19.025], [2.982, 7.689, 20.592], [9.843, 9.2, 19.333], [2.886, 2.38, 20.733], [4.618, 6.284, 22.637], [1.09, 2.786, 19.011], [2.523, 1.41, 16.263], [4.617, 2.286, 24.214], [9.87, 6.247, 24.598], [1.12, 9.008, 22.828], [2.87, 3.434, 24.651], [5.268, 8.395, 14.81], [6.368, 0.993, 24.584], [2.362, 3.875, 17.181], [2.871, 10.123, 23.108], [1.113, 1.038, 22.628], [6.372, 10.124, 23.111], [4.616, 1.033, 22.628], [1.159, -0.051, 19.02], [9.872, 10.128, 23.114], [9.872, 8.691, 24.646], [9.96, 5.165, 20.99], [4.621, 9.006, 22.822], [8.121, 1.037, 22.632], [4.622, 7.54, 24.218], [1.109, 1.328, 20.534], [8.098, 1.302, 20.524], [1.118, 2.286, 24.218], [2.955, 3.782, 19.242], [6.365, 3.434, 24.641], [1.128, 6.548, 20.551], [8.137, 6.628, 20.535], [9.733, 3.9, 19.339], [8.123, 7.54, 24.219], [9.919, 7.721, 20.786], [6.369, 4.874, 23.117], [2.869, 4.875, 23.124], [4.688, 6.582, 20.513], [6.063, 2.594, 12.391], [1.121, 7.542, 24.223], [9.868, 0.995, 24.589], [7.315, 10.012, 13.956], [2.853, -0.117, 20.948], [6.36, 7.731, 20.659], [9.87, 4.877, 23.125], [8.124, 6.286, 22.636], [2.896, 9.224, 19.23], [9.905, -0.086, 20.978], [6.351, 2.401, 20.796], [8.121, 3.76, 22.831], [8.125, 9.009, 22.826], [2.736, 5.109, 20.87], [2.871, 6.247, 24.594], [4.617, 0.48, 14.504], [2.866, 0.992, 24.579], [1.12, 3.761, 22.836], [6.374, 6.244, 24.589], [6.502, 9.184, 19.092], [4.65, -0.221, 19.06], [4.616, 3.757, 22.826], [8.119, 2.288, 24.218], [9.868, 3.437, 24.65], [4.658, 1.247, 20.502], [4.637, 2.691, 18.976], [1.116, 6.288, 22.64], [0.748, 5.512, 18.774], [9.847, 2.431, 20.778], [2.659, 9.351, 17.132], [10.384, 8.882, 17.106], [6.663, 7.085, 16.566], [8.07, 2.709, 18.99], [5.884, 4.2, 13.462], [1.136, 7.918, 18.96], [0.912, 2.937, 16.679], [8.221, 7.97, 18.972], [0.717, 3.219, 14.957], [0.403, 6.859, 17.32], [1.489, 6.585, 16.072], [6.809, 8.765, 15.327], [9.407, 6.321, 16.795], [4.517, 3.258, 14.778], [8.162, 7.616, 14.583], [6.713, 9.564, 16.924], [4.478, 5.263, 18.976], [1.184, 10.132, 16.487], [1.199, 4.53, 12.316], [1.2, 9.873, 14.832], [9.973, 3.766, 17.235], [5.343, 6.135, 17.239], [0.16, 1.182, 16.826], [4.182, 6.06, 16.033], [6.148, 4.514, 17.305], [3.563, 1.76, 14.758], [0.696, 2.76, 12.982]]}, "run_times": ["melt and quench of 2 cells with the learned potential PET-MAD, 64 runs (173 atoms): 3,276 to 6,754 s each on 4 vCPUs (AMD EPYC).", "r²SCAN relaxation, 128 runs (173 atoms): 110 to 1,056 s each on 16 vCPUs (AMD EPYC, Intel Xeon).", "HSE06 single point, 4 runs (173 atoms): 512 to 878 s each on 16 vCPUs (AMD EPYC, Intel Xeon)."]}